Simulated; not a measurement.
{"formula": "CrSb2S6", "space_group": "C2/m", "property": "orbital make-up of the electronic states", "method": {"name": "r²SCAN+rVV10, with Löwdin's projections of the states", "program": "our DFT code", "known_error": "In our tests on 61 crystals, our DFT code and VASP agreed within 0.05 eV on a centre and 1 point on a share nine times in ten, but another choice of orbitals often changes a share by 10 to 60% of itself, and typically moves a centre by 0.1 eV, or by 0.3 for an early metal's d and 0.7 for a metal's p."}, "notes": ["Our DFT code projects the states on free atoms' orbitals, made orthogonal by Löwdin's method, and our own script averages over energy, so counts and shares are approximate.", "A shell's centre is the mean energy of the middle 80% of its filled states, over all its element's atoms, and its marks are the means around their 10% and 90% points. Its count includes its share of the bonds, so a formally empty shell has one too.", "Energies are from the Fermi level, and states are counted down to −17 eV. A shell may have gaps between its marks, so its centre is a mean and needn't be a level. Weight in a distant band can pull a mark far out, and the centre too.", "Densities of states are of both spins, and are converged to about 5%, except beside narrow peaks and in dips. Those at the Fermi level are averaged over about 0.1 eV, so beside a steep edge they take in its tail.", "The rest of the states lies in shells that aren't named, such as most elements' outer s, or in no orbital, as between the atoms. Most metals' empty p shells aren't projected on, so their neighbours' counts and shares take in part of that weight.", "These states are calculated without spin–orbit coupling, which would split Sb 5p.", "The remaining notes are on the crystal's structure and ground state.", "Without a U, r²SCAN+rVV10 can turn an insulating sulfide or selenide with moments into a metal, as r²SCAN did GaV₄S₈ in our tests, though most such metals had no gap in HSE06 either.", "r²SCAN+rVV10 can give a metal moments that are too large, or that the real one lacks, and can choose the wrong order."], "caution": "The crystal's structure or ground state is in some doubt; see the notes after the results.", "values": {"filled_shells": {"Cr 3d": {"electrons_per_atom": 4.7, "centre_eV": -2.61, "lower_mark_eV": -5.9, "upper_mark_eV": -1.3}, "Sb 5s": {"electrons_per_atom": 1.6, "centre_eV": -10.34, "lower_mark_eV": -15.4, "upper_mark_eV": -3.5}, "Sb 5p": {"electrons_per_atom": 2.4, "centre_eV": null, "lower_mark_eV": null, "upper_mark_eV": -3.5}, "S 3p": {"electrons_per_atom": 4.5, "centre_eV": -3.4, "lower_mark_eV": -6.4, "upper_mark_eV": -1.5}}, "states_at_the_fermi_level_per_eV_per_atom": 0.26, "mean_states_per_eV_per_atom_in_ranges_from_the_fermi_level": {"−1.5 to 0 eV": 0.27, "−0.3 to 0 eV": 0.2, "0 to 0.3 eV": 0.45, "0 to 1.5 eV": 0.22}, "shares_at_the_fermi_level_percent": {"S 3p": 61, "Sb 5s": 23, "Cr 3d": 8, "Sb 5p": 3, "the rest": 4}, "states_at_the_fermi_level_per_eV_per_atom_of_its_element": {"Cr 3d": 0.19, "Sb 5s": 0.27, "Sb 5p": 0.032, "S 3p": 0.24}}, "structure": {"cell": {"a": 15.557, "b": 3.601, "c": 7.197, "beta": 103.2}, "sites": [["Cr", "2a", 0, 0, 0], ["Sb", "4i", 0.3394, 0, 0.6729], ["S", "4i", 0.1587, 0, 0.074], ["S", "4i", 0.1653, 0, 0.5889], ["S", "4i", 0.5033, 0, 0.7743]], "relaxed_in": "r²SCAN+rVV10", "starting_structure": "a calculated one from the Alexandria database"}, "ground_state": {"method": "r²SCAN+rVV10", "program": "our DFT code", "energy_above_hull_meV_per_atom": 57, "magnetic_order": "antiferromagnetic", "kind_of_order_is_decided_in_this_method": false}, "notes_on_the_results": {"notes": ["Part of Sb 5p lies far down, among the s bands, which pull its lower mark down to −14.1 eV, and can pull its centre too, which comes out at −6.86 eV, so neither is given as a value.", "Within 1.5 eV of the Fermi level the density of states, per eV and atom and averaged over about 0.1 eV, is highest (0.73) at the lower end of that range. Unaveraged, it is under 0.002, as in a gap or a very light band, from about +1.12 to +1.47 eV.", "The remaining notes are on the crystal's structure and ground state.", "The magnetic order is undecided, since the lowest states are too close to rank with confidence."]}, "run_times": {"this_property": ["Our DFT code, r²SCAN+rVV10 single point with density of states (18 atoms, 150 k-points, 900-point k-mesh for the density of states, spin-polarised): 2.4 min on 16 vCPUs (AMD EPYC)."]}}